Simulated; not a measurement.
{"material": "amorphous Y₀.₆Mg₀.₄O₀.₇₉N₀.₃₄ on 4H-SiC", "family": "amorphous insulators on GaN and silicon carbide", "design": {"channel": "4H-SiC", "host": "Y", "guest": "Mg", "share": 0.4, "nitrogen": 0.3}, "what": "one periodic stack of amorphous Y₀.₆Mg₀.₄O₀.₇₉N₀.₃₄ and 4H-SiC(0001), with two interfaces", "formula": "Mg20Y30C120H24N20O47Si120", "method": "Quenched from the melt with the learned potential PET-MAD, and partly relaxed in r²SCAN with the channel's inner planes held. The barriers use this stack's line-up, HSE06 edges for the channel, and dielectric-dependent PBE0 edges for the vibrating glass. The channel is two mirrored halves, whose backs are capped with hydrogen and face each other across a gap.", "check_against_measurements": {"summary": "Barriers for holes were compared with 18 photoemission values from three groups, mostly of simple oxides on GaN. A change of insulator within one group's values was 0.63 eV off, against 1.03 eV for predicting no change, but among the metal oxides alone it was hardly better than predicting no change. Barriers for electrons failed the same check (1.6 eV off, no better than no change), and oxynitrides, the interface's own dipole and the other properties are unchecked.", "properties": {"barrier for holes": {"bar": "missed, with an error in a change of 0.63 eV, where 0.5 was allowed and predicting no change gives 1.03", "least_change_taken_as_resolved": "0.65 eV"}}, "failed": {"barrier for electrons": "an error in a change of 1.63 eV, against a bar of 0.50 and 1.60 for predicting no change"}}, "known_limit": "Against 12 measured cases on GaN and SiC, ten of this method's conduction edges were within about 0.8 eV, as often high as low. MgO's was about 3 eV too low, and that of an oxide of Al and Ti 1.5 eV too high. So a change in the barrier for electrons between insulators was no better than predicting none.", "caveats": ["By our own rule, a cell is partly crystallised if its cations' strongest Bragg peak is over half a perfect crystal's. Glassy ones have 0.15 to 0.4 of it, and some lie between.", "The hybrid's gaps of these glasses can miss those of real films by about 2 eV either way. Silica's is 9.9 eV against a measured 8.9 (Afanas'ev and Stesmans, 2000), and MgO's barriers on GaN are 2.3 eV for holes and 0.1 for electrons, against a measured 1.2 and 2.8 (Supardan and colleagues, 2019)."], "quench_ps": 13.8, "partly_crystallised": false, "strongest_bragg_peak_of_the_cations": 0.304, "barriers_ev": {"electrons": 0.021, "holes": 0.428}, "r2scan_gap_at_one_k_point_ev": 1.129, "largest_force_left_ev_angstrom": 0.044, "structure_from_learned_potential": {"lattice_angstrom": [[9.228, 5.328, 0.0], [-9.228, 5.328, 0.0], [0.0, 0.0, 47.043]], "sites_fractional": [["Si", 0.0001, 0.5011, 0.5842], ["Si", 0.1656, 0.8296, 0.5838], ["Si", 0.0029, 0.0005, 0.5841], ["Si", 0.1619, 0.3299, 0.5823], ["Si", 0.3318, 0.6624, 0.583], ["Si", 0.3358, 0.1708, 0.5831], ["Si", 0.5088, 0.5023, 0.582], ["Si", 0.6668, 0.834, 0.5823], ["Si", 0.496, 0.9975, 0.5831], ["Si", 0.6695, 0.3374, 0.5833], ["Si", 0.8353, 0.6693, 0.5803], ["Si", 0.8334, 0.1652, 0.5843], ["C", 0.1662, 0.6643, 0.5697], ["C", 0.3311, 0.9992, 0.5698], ["C", 0.1668, 0.1664, 0.5692], ["C", 0.3346, 0.4975, 0.5697], ["C", 0.4978, 0.8314, 0.5693], ["C", 0.5035, 0.3341, 0.5687], ["C", 0.6698, 0.6703, 0.5681], ["C", 0.8353, 0.001, 0.5698], ["C", 0.6662, 0.1661, 0.5705], ["C", 0.8358, 0.5012, 0.5692], ["C", 0.0032, 0.835, 0.5693], ["C", 0.9967, 0.3334, 0.5697], ["Si", 0.1665, 0.6661, 0.5294], ["Si", 0.3327, 0.9997, 0.5295], ["Si", 0.1665, 0.1664, 0.5293], ["Si", 0.3334, 0.4994, 0.5294], ["Si", 0.4993, 0.833, 0.5293], ["Si", 0.5004, 0.333, 0.529], ["Si", 0.6674, 0.6674, 0.5285], ["Si", 0.834, 0.0007, 0.5296], ["Si", 0.6666, 0.1665, 0.5298], ["Si", 0.8339, 0.5003, 0.529], ["Si", 0.0006, 0.8338, 0.5291], ["Si", 0.999, 0.3333, 0.5294], ["C", 0.1667, 0.5, 0.5157], ["C", 0.3333, 0.8333, 0.5157], ["C", 0.1667, 1.0, 0.5157], ["C", 0.3333, 0.3333, 0.5157], ["C", 0.5, 0.6667, 0.5157], ["C", 0.5, 0.1667, 0.5157], ["C", 0.6667, 0.5, 0.5157], ["C", 0.8333, 0.8333, 0.5157], ["C", 0.6667, 1.0, 0.5157], ["C", 0.8333, 0.3333, 0.5157], ["C", 0.0, 0.6667, 0.5157], ["C", 0.0, 0.1667, 0.5157], ["Si", 0.1667, 0.5, 0.4755], ["Si", 0.3333, 0.8333, 0.4755], ["Si", 0.1667, 1.0, 0.4755], ["Si", 0.3333, 0.3333, 0.4755], ["Si", 0.5, 0.6667, 0.4755], ["Si", 0.5, 0.1667, 0.4755], ["Si", 0.6667, 0.5, 0.4755], ["Si", 0.8333, 0.8333, 0.4755], ["Si", 0.6667, 1.0, 0.4755], ["Si", 0.8333, 0.3333, 0.4755], ["Si", 0.0, 0.6667, 0.4755], ["Si", 0.0, 0.1667, 0.4755], ["C", 0.1667, 0.6667, 0.4621], ["C", 0.3333, 0.0, 0.4621], ["C", 0.1667, 0.1667, 0.4621], ["C", 0.3333, 0.5, 0.4621], ["C", 0.5, 0.8333, 0.4621], ["C", 0.5, 0.3333, 0.4621], ["C", 0.6667, 0.6667, 0.4621], ["C", 0.8333, 0.0, 0.4621], ["C", 0.6667, 0.1667, 0.4621], ["C", 0.8333, 0.5, 0.4621], ["C", 0.0, 0.8333, 0.4621], ["C", 0.0, 0.3333, 0.4621], ["Si", 0.1667, 0.6667, 0.422], ["Si", 0.3333, 0.0, 0.422], ["Si", 0.1667, 0.1667, 0.422], ["Si", 0.3333, 0.5, 0.422], ["Si", 0.5, 0.8333, 0.422], ["Si", 0.5, 0.3333, 0.422], ["Si", 0.6667, 0.6667, 0.422], ["Si", 0.8333, 0.0, 0.422], ["Si", 0.6667, 0.1667, 0.422], ["Si", 0.8333, 0.5, 0.422], ["Si", 0.0, 0.8333, 0.422], ["Si", 0.0, 0.3333, 0.422], ["C", 1.0, 0.5, 0.4087], ["C", 0.1667, 0.8333, 0.4087], ["C", 0.0, 0.0, 0.4087], ["C", 0.1667, 0.3333, 0.4087], ["C", 0.3333, 0.6667, 0.4087], ["C", 0.3333, 0.1667, 0.4087], ["C", 0.5, 0.5, 0.4087], ["C", 0.6667, 0.8333, 0.4087], ["C", 0.5, 1.0, 0.4087], ["C", 0.6667, 0.3333, 0.4087], ["C", 0.8333, 0.6667, 0.4087], ["C", 0.8333, 0.1667, 0.4087], ["Si", 1.0, 0.5, 0.3684], ["Si", 0.1667, 0.8333, 0.3684], ["Si", 0.0, 0.0, 0.3684], ["Si", 0.1667, 0.3333, 0.3684], ["Si", 0.3333, 0.6667, 0.3684], ["Si", 0.3333, 0.1667, 0.3684], ["Si", 0.5, 0.5, 0.3684], ["Si", 0.6667, 0.8333, 0.3684], ["Si", 0.5, 1.0, 0.3684], ["Si", 0.6667, 0.3333, 0.3684], ["Si", 0.8333, 0.6667, 0.3684], ["Si", 0.8333, 0.1667, 0.3684], ["C", 0.1667, 0.6667, 0.355], ["C", 0.3333, 0.0, 0.355], ["C", 0.1667, 0.1667, 0.355], ["C", 0.3333, 0.5, 0.355], ["C", 0.5, 0.8333, 0.355], ["C", 0.5, 0.3333, 0.355], ["C", 0.6667, 0.6667, 0.355], ["C", 0.8333, 0.0, 0.355], ["C", 0.6667, 0.1667, 0.355], ["C", 0.8333, 0.5, 0.355], ["C", 0.0, 0.8333, 0.355], ["C", 0.0, 0.3333, 0.355], ["H", 0.1667, 0.6667, 0.3323], ["H", 0.3333, 0.0, 0.3323], ["H", 0.1667, 0.1667, 0.3323], ["H", 0.3333, 0.5, 0.3323], ["H", 0.5, 0.8333, 0.3323], ["H", 0.5, 0.3333, 0.3323], ["H", 0.6667, 0.6667, 0.3323], ["H", 0.8333, 0.0, 0.3323], ["H", 0.6667, 0.1667, 0.3323], ["H", 0.8333, 0.5, 0.3323], ["H", 0.0, 0.8333, 0.3323], ["H", 0.0, 0.3333, 0.3323], ["Si", 0.9982, 0.4996, 0.9997], ["Si", 0.1622, 0.8356, 0.9973], ["Si", 0.0062, 0.015, 0.9994], ["Si", 0.1709, 0.3405, 0.9988], ["Si", 0.3346, 0.6703, 0.9973], ["Si", 0.3324, 0.1711, 0.0007], ["Si", 0.5004, 0.5038, 0.0011], ["Si", 0.6768, 0.8371, 0.9995], ["Si", 0.4995, 0.9996, 0.9999], ["Si", 0.6633, 0.3343, 0.9973], ["Si", 0.8324, 0.6672, 0.0002], ["Si", 0.8343, 0.1688, 0.9996], ["C", 0.1657, 0.6693, 0.0121], ["C", 0.3317, 0.0005, 0.0128], ["C", 0.1707, 0.1751, 0.0143], ["C", 0.3344, 0.5053, 0.0134], ["C", 0.5043, 0.8349, 0.0124], ["C", 0.5012, 0.336, 0.0135], ["C", 0.6676, 0.6684, 0.0143], ["C", 0.8357, 0.005, 0.0138], ["C", 0.6662, 0.1692, 0.0125], ["C", 0.8314, 0.4982, 0.0131], ["C", 0.9997, 0.8392, 0.0126], ["C", 0.0009, 0.3353, 0.013], ["Si", 0.1667, 0.6674, 0.0525], ["Si", 0.3324, 0.9994, 0.053], ["Si", 0.1673, 0.1683, 0.0536], ["Si", 0.3332, 0.501, 0.0531], ["Si", 0.5008, 0.8332, 0.0527], ["Si", 0.5005, 0.3337, 0.0533], ["Si", 0.6672, 0.6672, 0.0537], ["Si", 0.8335, 0.0008, 0.0534], ["Si", 0.6667, 0.1674, 0.0529], ["Si", 0.8327, 0.4997, 0.0531], ["Si", 0.9996, 0.8338, 0.0528], ["Si", 0.0004, 0.3337, 0.0531], ["C", 0.1667, 0.5, 0.0668], ["C", 0.3333, 0.8333, 0.0668], ["C", 0.1667, 1.0, 0.0668], ["C", 0.3333, 0.3333, 0.0668], ["C", 0.5, 0.6667, 0.0668], ["C", 0.5, 0.1667, 0.0668], ["C", 0.6667, 0.5, 0.0668], ["C", 0.8333, 0.8333, 0.0668], ["C", 0.6667, 1.0, 0.0668], ["C", 0.8333, 0.3333, 0.0668], ["C", 0.0, 0.6667, 0.0668], ["C", 0.0, 0.1667, 0.0668], ["Si", 0.1667, 0.5, 0.107], ["Si", 0.3333, 0.8333, 0.107], ["Si", 0.1667, 1.0, 0.107], ["Si", 0.3333, 0.3333, 0.107], ["Si", 0.5, 0.6667, 0.107], ["Si", 0.5, 0.1667, 0.107], ["Si", 0.6667, 0.5, 0.107], ["Si", 0.8333, 0.8333, 0.107], ["Si", 0.6667, 1.0, 0.107], ["Si", 0.8333, 0.3333, 0.107], ["Si", 0.0, 0.6667, 0.107], ["Si", 0.0, 0.1667, 0.107], ["C", 0.1667, 0.6667, 0.1205], ["C", 0.3333, 0.0, 0.1205], ["C", 0.1667, 0.1667, 0.1205], ["C", 0.3333, 0.5, 0.1205], ["C", 0.5, 0.8333, 0.1205], ["C", 0.5, 0.3333, 0.1205], ["C", 0.6667, 0.6667, 0.1205], ["C", 0.8333, 0.0, 0.1205], ["C", 0.6667, 0.1667, 0.1205], ["C", 0.8333, 0.5, 0.1205], ["C", 0.0, 0.8333, 0.1205], ["C", 0.0, 0.3333, 0.1205], ["Si", 0.1667, 0.6667, 0.1606], ["Si", 0.3333, 0.0, 0.1606], ["Si", 0.1667, 0.1667, 0.1606], ["Si", 0.3333, 0.5, 0.1606], ["Si", 0.5, 0.8333, 0.1606], ["Si", 0.5, 0.3333, 0.1606], ["Si", 0.6667, 0.6667, 0.1606], ["Si", 0.8333, 0.0, 0.1606], ["Si", 0.6667, 0.1667, 0.1606], ["Si", 0.8333, 0.5, 0.1606], ["Si", 0.0, 0.8333, 0.1606], ["Si", 0.0, 0.3333, 0.1606], ["C", 1.0, 0.5, 0.1738], ["C", 0.1667, 0.8333, 0.1738], ["C", 0.0, 0.0, 0.1738], ["C", 0.1667, 0.3333, 0.1738], ["C", 0.3333, 0.6667, 0.1738], ["C", 0.3333, 0.1667, 0.1738], ["C", 0.5, 0.5, 0.1738], ["C", 0.6667, 0.8333, 0.1738], ["C", 0.5, 1.0, 0.1738], ["C", 0.6667, 0.3333, 0.1738], ["C", 0.8333, 0.6667, 0.1738], ["C", 0.8333, 0.1667, 0.1738], ["Si", 1.0, 0.5, 0.2141], ["Si", 0.1667, 0.8333, 0.2141], ["Si", 0.0, 0.0, 0.2141], ["Si", 0.1667, 0.3333, 0.2141], ["Si", 0.3333, 0.6667, 0.2141], ["Si", 0.3333, 0.1667, 0.2141], ["Si", 0.5, 0.5, 0.2141], ["Si", 0.6667, 0.8333, 0.2141], ["Si", 0.5, 1.0, 0.2141], ["Si", 0.6667, 0.3333, 0.2141], ["Si", 0.8333, 0.6667, 0.2141], ["Si", 0.8333, 0.1667, 0.2141], ["C", 0.1667, 0.6667, 0.2275], ["C", 0.3333, 0.0, 0.2275], ["C", 0.1667, 0.1667, 0.2275], ["C", 0.3333, 0.5, 0.2275], ["C", 0.5, 0.8333, 0.2275], ["C", 0.5, 0.3333, 0.2275], ["C", 0.6667, 0.6667, 0.2275], ["C", 0.8333, 0.0, 0.2275], ["C", 0.6667, 0.1667, 0.2275], ["C", 0.8333, 0.5, 0.2275], ["C", 0.0, 0.8333, 0.2275], ["C", 0.0, 0.3333, 0.2275], ["H", 0.1667, 0.6667, 0.2502], ["H", 0.3333, 0.0, 0.2502], ["H", 0.1667, 0.1667, 0.2502], ["H", 0.3333, 0.5, 0.2502], ["H", 0.5, 0.8333, 0.2502], ["H", 0.5, 0.3333, 0.2502], ["H", 0.6667, 0.6667, 0.2502], ["H", 0.8333, 0.0, 0.2502], ["H", 0.6667, 0.1667, 0.2502], ["H", 0.8333, 0.5, 0.2502], ["H", 0.0, 0.8333, 0.2502], ["H", 0.0, 0.3333, 0.2502], ["Y", 0.5033, 0.0325, 0.7614], ["Mg", 0.332, 0.014, 0.9477], ["Y", 0.7472, 0.0294, 0.8766], ["O", 0.4886, 0.9898, 0.618], ["Y", 0.5183, 0.6891, 0.9389], ["O", 0.9044, 0.0591, 0.8426], ["Y", 0.4966, 0.6748, 0.7583], ["Mg", 0.6314, 0.6155, 0.6878], ["O", 0.6597, 0.8332, 0.6166], ["O", 0.5406, 0.5331, 0.7264], ["O", 0.4736, 0.1153, 0.6757], ["O", 0.6401, 0.9739, 0.6676], ["Mg", 0.0642, 0.7539, 0.8807], ["N", 0.3347, 0.6745, 0.9615], ["Y", 0.7446, 0.6906, 0.8873], ["N", 0.2679, 0.2295, 0.7351], ["O", 0.2844, 0.8863, 0.7375], ["Mg", 0.4005, 0.098, 0.8735], ["Y", 0.8433, 0.981, 0.7542], ["O", 0.9989, 0.5042, 0.6196], ["O", 0.7011, 0.8294, 0.9652], ["O", 0.1695, 0.6406, 0.8896], ["Mg", 0.2243, 0.9146, 0.821], ["Y", 0.9382, 0.8399, 0.9444], ["O", 0.6141, 0.9312, 0.7349], ["N", 0.9041, 0.2422, 0.7454], ["Y", 0.1519, 0.6576, 0.9389], ["Mg", 0.1681, 0.6517, 0.6452], ["O", 0.6884, 0.3536, 0.6176], ["O", 0.8114, 0.7468, 0.6678], ["N", 0.2387, 0.5658, 0.7344], ["Mg", 0.5281, 0.1354, 0.8223], ["Y", 0.1596, 0.6666, 0.7691], ["O", 0.5778, 0.8585, 0.9035], ["O", 0.0177, 0.6393, 0.6794], ["O", 0.8465, 0.3058, 0.6738], ["Y", 0.0108, 0.471, 0.7077], ["Y", 0.4005, 0.4148, 0.8663], ["O", 0.8467, 0.2205, 0.905], ["N", 0.4694, 0.6519, 0.675], ["O", 0.1047, 0.4461, 0.7976], ["Mg", 0.5494, 0.8417, 0.817], ["N", 0.5199, 0.2916, 0.8483], ["N", 0.7046, 0.8149, 0.79], ["O", 0.5781, 0.2482, 0.7427], ["N", 0.059, 0.8045, 0.7921], ["O", 0.94, 0.849, 0.7401], ["Mg", 0.3063, 0.553, 0.8109], ["Mg", 0.9978, 0.337, 0.642], ["O", 0.9436, 0.5505, 0.7461], ["Mg", 0.8741, 0.6706, 0.7656], ["O", 0.4946, 0.0011, 0.965], ["N", 0.4483, 0.6326, 0.8432], ["Mg", 0.5989, 0.605, 0.8124], ["Y", 0.4634, 0.8296, 0.6969], ["Y", 0.3196, 0.47, 0.7032], ["O", 0.9832, 0.4952, 0.9646], ["Y", 0.8325, 0.9489, 0.6489], ["Y", 0.402, 0.7642, 0.8731], ["Y", 0.0321, 0.3964, 0.8794], ["O", 0.1472, 0.3285, 0.6167], ["Mg", 0.1774, 0.8139, 0.6997], ["Mg", 0.1432, 0.1417, 0.6978], ["N", 0.5263, 0.5287, 0.905], ["Y", 0.2749, 0.0065, 0.6478], ["N", 0.1497, 0.8386, 0.9606], ["Mg", 0.4941, 0.8163, 0.6383], ["Mg", 0.7795, 0.3509, 0.7612], ["O", 0.8334, 0.1696, 0.9648], ["Mg", 0.5078, 0.3889, 0.7625], ["Y", 0.8272, 0.5598, 0.6491], ["O", 0.7075, 0.4876, 0.785], ["O", 0.3086, 0.2913, 0.6752], ["Y", 0.9101, 0.2257, 0.8091], ["N", 0.6588, 0.3368, 0.9603], ["N", 0.9103, 0.6568, 0.9125], ["O", 0.1597, 0.8157, 0.6183], ["O", 0.0036, 0.9936, 0.6183], ["N", 0.0166, 0.0407, 0.9644], ["N", 0.5208, 0.9707, 0.8484], ["Y", 0.4811, 0.2784, 0.7024], ["O", 0.6522, 0.4472, 0.6771], ["O", 0.1719, 0.3498, 0.9645], ["Y", 0.0195, 0.1959, 0.9358], ["O", 0.8901, 0.35, 0.8439], ["O", 0.3647, 0.0536, 0.7928], ["O", 0.8895, 0.9426, 0.9002], ["O", 0.6947, 0.1938, 0.7949], ["O", 0.8361, 0.1652, 0.6196], ["O", 0.3333, 0.1759, 0.9662], ["Y", 0.1728, 0.0046, 0.7608], ["Y", 0.661, 0.1557, 0.937], ["N", 0.9216, 0.0416, 0.6942], ["N", 0.7749, 0.6592, 0.8423], ["Y", 0.9114, 0.8719, 0.8186], ["O", 0.328, 0.6543, 0.6181], ["O", 0.1427, 0.963, 0.6865], ["N", 0.1702, 0.9523, 0.8606], ["O", 0.5315, 0.513, 0.6157], ["O", 0.4522, 0.1301, 0.9146], ["O", 0.0271, 0.0983, 0.7841], ["Y", 0.1652, 0.3309, 0.7625], ["Mg", 0.0673, 0.0711, 0.8735], ["O", 0.386, 0.7644, 0.7883], ["Y", 0.4746, 0.3441, 0.936], ["Y", 0.786, 0.1272, 0.7047], ["Y", 0.6476, 0.1744, 0.646], ["N", 0.4074, 0.4815, 0.7847], ["O", 0.3062, 0.82, 0.668], ["Y", 0.743, 0.4407, 0.8312], ["Y", 0.3466, 0.4493, 0.6407], ["Mg", 0.8283, 0.5212, 0.9473], ["N", 0.1613, 0.2882, 0.8864], ["Mg", 0.94, 0.8603, 0.6986], ["O", 0.3413, 0.1806, 0.6172], ["O", 0.1532, 0.4617, 0.67], ["O", 0.5046, 0.5098, 0.9666]]}, "structure_after_r2scan": {"lattice_angstrom": [[9.228, 5.328, 0.0], [-9.228, 5.328, 0.0], [0.0, 0.0, 47.043]], "sites_fractional": [["Si", 0.0006, 0.499, 0.5844], ["Si", 0.1652, 0.8269, 0.5839], ["Si", 0.9998, 0.999, 0.5842], ["Si", 0.1608, 0.328, 0.5823], ["Si", 0.3303, 0.6595, 0.583], ["Si", 0.3333, 0.168, 0.5833], ["Si", 0.5054, 0.4987, 0.5819], ["Si", 0.6649, 0.8334, 0.5821], ["Si", 0.4938, 0.9951, 0.5829], ["Si", 0.6658, 0.3336, 0.5835], ["Si", 0.8331, 0.6676, 0.5743], ["Si", 0.8317, 0.163, 0.5842], ["C", 0.1652, 0.6624, 0.5697], ["C", 0.3292, 0.9973, 0.5699], ["C", 0.1648, 0.164, 0.5694], ["C", 0.3332, 0.4955, 0.5696], ["C", 0.4963, 0.8296, 0.5693], ["C", 0.5014, 0.3316, 0.5688], ["C", 0.667, 0.6683, 0.5679], ["C", 0.8334, 0.999, 0.5697], ["C", 0.6645, 0.1643, 0.5706], ["C", 0.8342, 0.4996, 0.5697], ["C", 0.0018, 0.8333, 0.5694], ["C", 0.9955, 0.3318, 0.5697], ["Si", 0.1668, 0.6657, 0.5295], ["Si", 0.3326, 0.9994, 0.5296], ["Si", 0.1661, 0.1662, 0.5295], ["Si", 0.3329, 0.4986, 0.5294], ["Si", 0.499, 0.8329, 0.5293], ["Si", 0.4996, 0.332, 0.5292], ["Si", 0.6662, 0.6672, 0.5278], ["Si", 0.8337, 0.0008, 0.5295], ["Si", 0.6658, 0.1658, 0.5299], ["Si", 0.8337, 0.4993, 0.5285], ["Si", 0.0012, 0.8344, 0.5285], ["Si", 0.9992, 0.3331, 0.5295], ["C", 0.1667, 0.5, 0.5157], ["C", 0.3333, 0.8333, 0.5157], ["C", 0.1667, 1.0, 0.5157], ["C", 0.3333, 0.3333, 0.5157], ["C", 0.5, 0.6667, 0.5157], ["C", 0.5, 0.1667, 0.5157], ["C", 0.6667, 0.5, 0.5157], ["C", 0.8333, 0.8333, 0.5157], ["C", 0.6667, 1.0, 0.5157], ["C", 0.8333, 0.3333, 0.5157], ["C", 0.0, 0.6667, 0.5157], ["C", 0.0, 0.1667, 0.5157], ["Si", 0.1667, 0.5, 0.4755], ["Si", 0.3333, 0.8333, 0.4755], ["Si", 0.1667, 1.0, 0.4755], ["Si", 0.3333, 0.3333, 0.4755], ["Si", 0.5, 0.6667, 0.4755], ["Si", 0.5, 0.1667, 0.4755], ["Si", 0.6667, 0.5, 0.4755], ["Si", 0.8333, 0.8333, 0.4755], ["Si", 0.6667, 1.0, 0.4755], ["Si", 0.8333, 0.3333, 0.4755], ["Si", 0.0, 0.6667, 0.4755], ["Si", 0.0, 0.1667, 0.4755], ["C", 0.1667, 0.6667, 0.4621], ["C", 0.3333, 0.0, 0.4621], ["C", 0.1667, 0.1667, 0.4621], ["C", 0.3333, 0.5, 0.4621], ["C", 0.5, 0.8333, 0.4621], ["C", 0.5, 0.3333, 0.4621], ["C", 0.6667, 0.6667, 0.4621], ["C", 0.8333, 0.0, 0.4621], ["C", 0.6667, 0.1667, 0.4621], ["C", 0.8333, 0.5, 0.4621], ["C", 0.0, 0.8333, 0.4621], ["C", 0.0, 0.3333, 0.4621], ["Si", 0.1667, 0.6667, 0.422], ["Si", 0.3333, 0.0, 0.422], ["Si", 0.1667, 0.1667, 0.422], ["Si", 0.3333, 0.5, 0.422], ["Si", 0.5, 0.8333, 0.422], ["Si", 0.5, 0.3333, 0.422], ["Si", 0.6667, 0.6667, 0.422], ["Si", 0.8333, 0.0, 0.422], ["Si", 0.6667, 0.1667, 0.422], ["Si", 0.8333, 0.5, 0.422], ["Si", 0.0, 0.8333, 0.422], ["Si", 0.0, 0.3333, 0.422], ["C", 1.0, 0.5, 0.4087], ["C", 0.1667, 0.8333, 0.4087], ["C", 0.0, 0.0, 0.4087], ["C", 0.1667, 0.3333, 0.4087], ["C", 0.3333, 0.6667, 0.4087], ["C", 0.3333, 0.1667, 0.4087], ["C", 0.5, 0.5, 0.4087], ["C", 0.6667, 0.8333, 0.4087], ["C", 0.5, 1.0, 0.4087], ["C", 0.6667, 0.3333, 0.4087], ["C", 0.8333, 0.6667, 0.4087], ["C", 0.8333, 0.1667, 0.4087], ["Si", 1.0, 0.5, 0.3684], ["Si", 0.1667, 0.8333, 0.3684], ["Si", 0.0, 0.0, 0.3684], ["Si", 0.1667, 0.3333, 0.3684], ["Si", 0.3333, 0.6667, 0.3684], ["Si", 0.3333, 0.1667, 0.3684], ["Si", 0.5, 0.5, 0.3684], ["Si", 0.6667, 0.8333, 0.3684], ["Si", 0.5, 1.0, 0.3684], ["Si", 0.6667, 0.3333, 0.3684], ["Si", 0.8333, 0.6667, 0.3684], ["Si", 0.8333, 0.1667, 0.3684], ["C", 0.1667, 0.6667, 0.355], ["C", 0.3333, 0.0, 0.355], ["C", 0.1667, 0.1667, 0.355], ["C", 0.3333, 0.5, 0.355], ["C", 0.5, 0.8333, 0.355], ["C", 0.5, 0.3333, 0.355], ["C", 0.6667, 0.6667, 0.355], ["C", 0.8333, 0.0, 0.355], ["C", 0.6667, 0.1667, 0.355], ["C", 0.8333, 0.5, 0.355], ["C", 0.0, 0.8333, 0.355], ["C", 0.0, 0.3333, 0.355], ["H", 0.1667, 0.6667, 0.3323], ["H", 0.3333, 0.0, 0.3323], ["H", 0.1667, 0.1667, 0.3323], ["H", 0.3333, 0.5, 0.3323], ["H", 0.5, 0.8333, 0.3323], ["H", 0.5, 0.3333, 0.3323], ["H", 0.6667, 0.6667, 0.3323], ["H", 0.8333, 0.0, 0.3323], ["H", 0.6667, 0.1667, 0.3323], ["H", 0.8333, 0.5, 0.3323], ["H", 0.0, 0.8333, 0.3323], ["H", 0.0, 0.3333, 0.3323], ["Si", 0.0007, 0.4988, 0.9995], ["Si", 0.1638, 0.8331, 0.9972], ["Si", 0.0061, 0.0152, 0.9994], ["Si", 0.1702, 0.3383, 0.9985], ["Si", 0.3373, 0.6692, 0.9972], ["Si", 0.3318, 0.1689, 0.0008], ["Si", 0.4989, 0.4993, 0.0012], ["Si", 0.678, 0.8361, 0.9995], ["Si", 0.5003, 0.9985, 0.0], ["Si", 0.6626, 0.3321, 0.9971], ["Si", 0.8331, 0.6673, 0.0085], ["Si", 0.8339, 0.1671, 0.9997], ["C", 0.1671, 0.6678, 0.0118], ["C", 0.3315, 0.9986, 0.0127], ["C", 0.1706, 0.1735, 0.0143], ["C", 0.3346, 0.5033, 0.0131], ["C", 0.5059, 0.8341, 0.0122], ["C", 0.5013, 0.3341, 0.0134], ["C", 0.6661, 0.6661, 0.0147], ["C", 0.8357, 0.0034, 0.0138], ["C", 0.6667, 0.1686, 0.0125], ["C", 0.8324, 0.4982, 0.0125], ["C", 0.0, 0.8376, 0.0123], ["C", 0.0006, 0.3343, 0.0128], ["Si", 0.1677, 0.667, 0.0525], ["Si", 0.3328, 0.999, 0.0529], ["Si", 0.1672, 0.1686, 0.0535], ["Si", 0.3327, 0.5, 0.053], ["Si", 0.5013, 0.8335, 0.0527], ["Si", 0.4998, 0.3326, 0.0533], ["Si", 0.6655, 0.6666, 0.0548], ["Si", 0.8335, 0.0011, 0.0534], ["Si", 0.6661, 0.1669, 0.0528], ["Si", 0.8327, 0.4985, 0.054], ["Si", 0.0006, 0.8348, 0.0539], ["Si", 0.0008, 0.3335, 0.053], ["C", 0.1667, 0.5, 0.0668], ["C", 0.3333, 0.8333, 0.0668], ["C", 0.1667, 1.0, 0.0668], ["C", 0.3333, 0.3333, 0.0668], ["C", 0.5, 0.6667, 0.0668], ["C", 0.5, 0.1667, 0.0668], ["C", 0.6667, 0.5, 0.0668], ["C", 0.8333, 0.8333, 0.0668], ["C", 0.6667, 1.0, 0.0668], ["C", 0.8333, 0.3333, 0.0668], ["C", 0.0, 0.6667, 0.0668], ["C", 0.0, 0.1667, 0.0668], ["Si", 0.1667, 0.5, 0.107], ["Si", 0.3333, 0.8333, 0.107], ["Si", 0.1667, 1.0, 0.107], ["Si", 0.3333, 0.3333, 0.107], ["Si", 0.5, 0.6667, 0.107], ["Si", 0.5, 0.1667, 0.107], ["Si", 0.6667, 0.5, 0.107], ["Si", 0.8333, 0.8333, 0.107], ["Si", 0.6667, 1.0, 0.107], ["Si", 0.8333, 0.3333, 0.107], ["Si", 0.0, 0.6667, 0.107], ["Si", 0.0, 0.1667, 0.107], ["C", 0.1667, 0.6667, 0.1205], ["C", 0.3333, 0.0, 0.1205], ["C", 0.1667, 0.1667, 0.1205], ["C", 0.3333, 0.5, 0.1205], ["C", 0.5, 0.8333, 0.1205], ["C", 0.5, 0.3333, 0.1205], ["C", 0.6667, 0.6667, 0.1205], ["C", 0.8333, 0.0, 0.1205], ["C", 0.6667, 0.1667, 0.1205], ["C", 0.8333, 0.5, 0.1205], ["C", 0.0, 0.8333, 0.1205], ["C", 0.0, 0.3333, 0.1205], ["Si", 0.1667, 0.6667, 0.1606], ["Si", 0.3333, 0.0, 0.1606], ["Si", 0.1667, 0.1667, 0.1606], ["Si", 0.3333, 0.5, 0.1606], ["Si", 0.5, 0.8333, 0.1606], ["Si", 0.5, 0.3333, 0.1606], ["Si", 0.6667, 0.6667, 0.1606], ["Si", 0.8333, 0.0, 0.1606], ["Si", 0.6667, 0.1667, 0.1606], ["Si", 0.8333, 0.5, 0.1606], ["Si", 0.0, 0.8333, 0.1606], ["Si", 0.0, 0.3333, 0.1606], ["C", 1.0, 0.5, 0.1738], ["C", 0.1667, 0.8333, 0.1738], ["C", 0.0, 0.0, 0.1738], ["C", 0.1667, 0.3333, 0.1738], ["C", 0.3333, 0.6667, 0.1738], ["C", 0.3333, 0.1667, 0.1738], ["C", 0.5, 0.5, 0.1738], ["C", 0.6667, 0.8333, 0.1738], ["C", 0.5, 1.0, 0.1738], ["C", 0.6667, 0.3333, 0.1738], ["C", 0.8333, 0.6667, 0.1738], ["C", 0.8333, 0.1667, 0.1738], ["Si", 1.0, 0.5, 0.2141], ["Si", 0.1667, 0.8333, 0.2141], ["Si", 0.0, 0.0, 0.2141], ["Si", 0.1667, 0.3333, 0.2141], ["Si", 0.3333, 0.6667, 0.2141], ["Si", 0.3333, 0.1667, 0.2141], ["Si", 0.5, 0.5, 0.2141], ["Si", 0.6667, 0.8333, 0.2141], ["Si", 0.5, 1.0, 0.2141], ["Si", 0.6667, 0.3333, 0.2141], ["Si", 0.8333, 0.6667, 0.2141], ["Si", 0.8333, 0.1667, 0.2141], ["C", 0.1667, 0.6667, 0.2275], ["C", 0.3333, 0.0, 0.2275], ["C", 0.1667, 0.1667, 0.2275], ["C", 0.3333, 0.5, 0.2275], ["C", 0.5, 0.8333, 0.2275], ["C", 0.5, 0.3333, 0.2275], ["C", 0.6667, 0.6667, 0.2275], ["C", 0.8333, 0.0, 0.2275], ["C", 0.6667, 0.1667, 0.2275], ["C", 0.8333, 0.5, 0.2275], ["C", 0.0, 0.8333, 0.2275], ["C", 0.0, 0.3333, 0.2275], ["H", 0.1667, 0.6667, 0.2502], ["H", 0.3333, 0.0, 0.2502], ["H", 0.1667, 0.1667, 0.2502], ["H", 0.3333, 0.5, 0.2502], ["H", 0.5, 0.8333, 0.2502], ["H", 0.5, 0.3333, 0.2502], ["H", 0.6667, 0.6667, 0.2502], ["H", 0.8333, 0.0, 0.2502], ["H", 0.6667, 0.1667, 0.2502], ["H", 0.8333, 0.5, 0.2502], ["H", 0.0, 0.8333, 0.2502], ["H", 0.0, 0.3333, 0.2502], ["Y", 0.4943, 0.014, 0.762], ["Mg", 0.3301, 0.0094, 0.9483], ["Y", 0.7485, 0.0353, 0.8746], ["O", 0.4835, 0.9848, 0.6179], ["Y", 0.5215, 0.681, 0.9387], ["O", 0.8993, 0.0373, 0.8432], ["Y", 0.4868, 0.6551, 0.7578], ["Mg", 0.626, 0.5986, 0.6884], ["O", 0.6561, 0.8273, 0.6164], ["O", 0.5306, 0.5118, 0.7266], ["O", 0.4714, 0.1025, 0.6762], ["O", 0.6376, 0.9648, 0.6667], ["Mg", 0.0615, 0.7456, 0.8814], ["N", 0.3414, 0.6741, 0.9612], ["Y", 0.7328, 0.6894, 0.8865], ["N", 0.2544, 0.2072, 0.7357], ["O", 0.2745, 0.8699, 0.7385], ["Mg", 0.3922, 0.0922, 0.8747], ["Y", 0.8364, 0.9659, 0.7525], ["O", 0.9968, 0.4997, 0.6198], ["O", 0.7057, 0.8179, 0.9655], ["O", 0.1712, 0.6355, 0.89], ["Mg", 0.2103, 0.9044, 0.822], ["Y", 0.9369, 0.8431, 0.9422], ["O", 0.608, 0.9197, 0.7347], ["N", 0.9006, 0.2332, 0.7437], ["Y", 0.159, 0.6556, 0.9391], ["Mg", 0.1679, 0.6392, 0.6457], ["O", 0.6871, 0.3503, 0.6179], ["O", 0.8069, 0.7272, 0.6673], ["N", 0.2306, 0.5486, 0.7353], ["Mg", 0.5252, 0.1163, 0.8232], ["Y", 0.1525, 0.6523, 0.7703], ["O", 0.5995, 0.8366, 0.8999], ["O", 0.0142, 0.6279, 0.6819], ["O", 0.8423, 0.3012, 0.6732], ["Y", 0.0064, 0.4571, 0.71], ["Y", 0.397, 0.4035, 0.8662], ["O", 0.8486, 0.2228, 0.906], ["N", 0.4673, 0.6383, 0.6755], ["O", 0.0958, 0.4287, 0.7988], ["Mg", 0.5455, 0.8204, 0.8165], ["N", 0.515, 0.2756, 0.8486], ["N", 0.6954, 0.7944, 0.7887], ["O", 0.5676, 0.2305, 0.7437], ["N", 0.0479, 0.7879, 0.7933], ["O", 0.9337, 0.8309, 0.74], ["Mg", 0.2998, 0.5365, 0.8107], ["Mg", 0.9953, 0.3285, 0.6417], ["O", 0.935, 0.533, 0.7478], ["Mg", 0.8643, 0.6532, 0.7662], ["O", 0.4948, 0.9988, 0.9652], ["N", 0.44, 0.6152, 0.8431], ["Mg", 0.5907, 0.5805, 0.811], ["Y", 0.4652, 0.819, 0.6963], ["Y", 0.3093, 0.4555, 0.7027], ["O", 0.9847, 0.4964, 0.9645], ["Y", 0.8254, 0.9312, 0.6494], ["Y", 0.408, 0.7536, 0.8728], ["Y", 0.0337, 0.3902, 0.879], ["O", 0.1475, 0.3261, 0.6166], ["Mg", 0.178, 0.8039, 0.6999], ["Mg", 0.1334, 0.1242, 0.6982], ["N", 0.5217, 0.5176, 0.9048], ["Y", 0.274, 0.9987, 0.6477], ["N", 0.1458, 0.8321, 0.9607], ["Mg", 0.4892, 0.8107, 0.6375], ["Mg", 0.771, 0.3318, 0.7614], ["O", 0.8311, 0.1641, 0.9648], ["Mg", 0.4994, 0.3704, 0.7631], ["Y", 0.8262, 0.5364, 0.6526], ["O", 0.696, 0.4722, 0.7864], ["O", 0.3012, 0.2756, 0.6758], ["Y", 0.9032, 0.2071, 0.8092], ["N", 0.662, 0.3362, 0.9601], ["N", 0.9015, 0.6503, 0.9119], ["O", 0.1555, 0.8114, 0.6183], ["O", 0.9966, 0.9854, 0.6183], ["N", 0.0168, 0.0358, 0.9644], ["N", 0.536, 0.9582, 0.8483], ["Y", 0.4704, 0.2605, 0.7035], ["O", 0.6432, 0.4284, 0.6782], ["O", 0.1697, 0.3459, 0.9641], ["Y", 0.0161, 0.1881, 0.9355], ["O", 0.8724, 0.3151, 0.8459], ["O", 0.3576, 0.0335, 0.7942], ["O", 0.9108, 0.9511, 0.9033], ["O", 0.689, 0.1746, 0.7945], ["O", 0.8327, 0.161, 0.6194], ["O", 0.3328, 0.172, 0.9663], ["Y", 0.1643, 0.9869, 0.761], ["Y", 0.6604, 0.1515, 0.9371], ["N", 0.9102, 0.0207, 0.6951], ["N", 0.7617, 0.6429, 0.8428], ["Y", 0.8942, 0.8527, 0.8173], ["O", 0.3251, 0.6484, 0.618], ["O", 0.1388, 0.9498, 0.6862], ["N", 0.174, 0.944, 0.8627], ["O", 0.5313, 0.5123, 0.6155], ["O", 0.4515, 0.1244, 0.9152], ["O", 0.0124, 0.0813, 0.7841], ["Y", 0.1582, 0.3136, 0.7626], ["Mg", 0.0662, 0.0616, 0.8733], ["O", 0.3794, 0.7456, 0.7886], ["Y", 0.4725, 0.3385, 0.9362], ["Y", 0.7807, 0.118, 0.7039], ["Y", 0.6438, 0.1664, 0.6456], ["N", 0.3977, 0.4627, 0.7845], ["O", 0.3044, 0.8086, 0.668], ["Y", 0.7365, 0.4256, 0.8326], ["Y", 0.3462, 0.4346, 0.641], ["Mg", 0.8323, 0.4972, 0.9416], ["N", 0.159, 0.2807, 0.8854], ["Mg", 0.9362, 0.8404, 0.6983], ["O", 0.3387, 0.1775, 0.6176], ["O", 0.1492, 0.4502, 0.6702], ["O", 0.5106, 0.5079, 0.9668]]}, "definitions": "The barrier for holes is the channel's valence edge less the insulator's, and that for electrons is the insulator's conduction edge less the channel's. By our own rule, the glass's valence edge passes over one filled level for every 20 anions, which in oxides usually puts it 0.2 to 0.7 eV under the highest, and with nitrogen can put it further. Its conduction edge passes over up to as many empty levels that are spread over fewer than ten atoms.", "run_times": ["r²SCAN and HSE06 on the channel's crystal (8 atoms): 8 s on 16 vCPUs (Intel Xeon).", "melt, quench and vibrations of the glass with PET-MAD, 6 runs (113 atoms): 2,577 to 2,895 s each on 4 vCPUs (AMD EPYC).", "r²SCAN relaxation of the glass in the DFT code, 6 runs (113 atoms): 179 to 1,314 s each on 16 vCPUs (AMD EPYC, Intel Xeon).", "levels of the glass in the DFT code, once with HSE06 and twice with dielectric-dependent PBE0, 6 runs (113 atoms): 265 to 490 s each on 16 vCPUs (AMD EPYC).", "melt and quench of the insulator on the channel with PET-MAD, 10 runs (285 atoms): 1,412 to 2,298 s each on 16 vCPUs (AMD EPYC).", "r²SCAN relaxation of the stack in the DFT code, 10 runs (381 atoms): 290 to 778 s each on 16 vCPUs (AMD EPYC, Intel Xeon)."]}